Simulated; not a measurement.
{"formula": "NiS", "space_group": "R3m", "property": "a structure, formation energy and energy above competing phases from up to four learned potentials", "method": {"name": "a look by learned potentials, starting from the crystal as relaxed in r²SCAN", "program": "UPET 0.3.1; MACE 0.3.16; ASE 3.30", "run_in": "the learned potential PET-OMATPES", "as_run": ["Learned potentials relaxed the crystal again, with its symmetry kept, so the structure and all values here come from their relaxations and not from DFT's. They give no moments and no gap. This is PET-OMATPES's structure."], "in_general": "Up to four learned potentials, and not DFT, relax the crystal, its elements and its likeliest competing phases: PET-MAD 1.6 and PET-OMATPES, which learned r²SCAN, and PET-OMat and MACE-MPA-0, which learned PBE. The first that suits it gives the values. None has dispersion or tells magnetic orders apart. For nine in ten dense, nonmagnetic crystals, volume was within 1% of r²SCAN's, and energy above competing phases within 25 meV per atom. ASE relaxes each structure, and our own scripts compare their energies. A gas is taken as a solid, with a fixed correction to r²SCAN's gas in the potentials that learned that functional.", "caveats": ["The ground state's runs didn't search the filling of the open d or f shell, so a state of lower energy, perhaps with a gap, may have been missed."]}, "notes": ["potential | learned from | space group | volume (Å³ per atom) | formation energy (eV per atom) | height above the lowest mixture (meV per atom) | height above the formula's lowest other listed structure (meV per atom)", "Fixed settings of the potentials' relaxations of a crystal and its competing phases, unless a run says otherwise: BFGS moves the atoms and the cell together, in steps of up to 0.15 Å, until the forces are under 0.003 eV/Å or ten energies in a row lie within 0.04 meV per atom. It stops after 300 steps, or fewer in a cell of over 20 atoms, and has then settled only if its energy moved by under 2 meV per atom in the last fifth of those steps."], "values": {"volume_in_a_learned_potential_at_its_own_relaxed_structure_in_Å³_per_atom": 13.63, "formation_energy_in_a_learned_potential_at_its_own_relaxed_structures_in_eV_per_atom": -0.433, "energy_above_competing_phases_in_a_learned_potential_at_its_own_relaxed_structures_in_meV_per_atom": 20}, "structure": {"cell": {"a": 9.562, "c": 3.153}, "sites": [["Ni", "9b", 0.0874, 0.9126, 0], ["S", "9b", 0.2213, 0.7787, 0.1419]], "relaxed_in": "r²SCAN", "starting_structure": "a measured one from the Crystallography Open Database"}, "notes_on_the_results": {"notes": ["Learned potentials relaxed the crystal again, with its symmetry kept, so the structure and all values here come from their relaxations and not from DFT's. They give no moments and no gap. This is PET-OMATPES's structure.", "Relaxed NiS: space group R3m, 6 atoms in the primitive cell, 13.63 Å³ per atom, 5.53 g/cm³", "{\"group\": \"R3m\", \"cell\": {\"a\": 9.533, \"c\": 3.118}, \"sites\": [[\"Ni\", \"9b\", 0.0874, 0.9126, 0], [\"S\", \"9b\", 0.2215, 0.7785, 0.1455]]}", "Neighbours: Ni has 5 S (2 at 2.25, 1 at 2.26 and 2 at 2.34 Å) and 2 Ni at 2.50 Å. S has 5 Ni (2 at 2.25, 1 at 2.26 and 2 at 2.34 Å).", "PET-OMATPES | r²SCAN | R3m | 13.63 | −0.433 | 20 | 19", "PET-OMat | PBE | R3m | 13.77 | −0.339 | 40 | 19", "MACE-MPA-0 | PBE | R3m | 13.94 | −0.348 | 32 | 42", "Each potential's energies are on its own scale. It relaxed the elements too, and the listed phases that were likeliest to compete: 5 compounds of other formulas and 3 other structures of this formula. In PET-OMATPES the energy above these competing phases is 20 meV per atom, which is the height above the mixture.", "PET-MAD is left out, since it learned from calculations without spin. Given the above, the following numbers count as no result, and can be far off. PET-MAD gave a volume of 13.66 Å³ per atom, a formation energy of −0.506 eV per atom, a height of 32 meV per atom above the lowest mixture and a height of 55 meV per atom above the formula's lowest other listed structure.", "In PET-OMATPES, the lowest mixture is 71% Ni₉S₈ (from the Materials Project, space group C222) and 29% Ni₃S₄ (from the Materials Project, space group Fd-3m), by atoms. In PET-OMat, MACE-MPA-0 and PET-MAD, it is 71% Ni₉S₈ (structure by analogy, space group Fm-3m) and 29% Ni₃S₄ (from the Materials Project, space group Fd-3m), by atoms. In PET-OMATPES and PET-MAD, the formula's lowest other listed structure is NiS (structure by analogy, space group P4_2/mmc). In PET-OMat and MACE-MPA-0, it is NiS (from Alexandria, space group P4_2/mnm).", "Relaxing the crystal took 11 steps in PET-OMATPES (from PET-OMat's result), 11 steps in PET-OMat and 9 steps in MACE-MPA-0."]}, "run_times": {"this_calculation": ["The learned potentials MACE-MPA-0, PET-MAD, PET-OMat and PET-OMATPES, relaxation in each, 13 runs: from 19 s (14 atoms) to 1.9 min (32 atoms) on 4 vCPUs, summing to 7.6 min."]}}